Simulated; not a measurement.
{"formula": "SiS2", "space_group": "P2_1/c", "property": "point defect", "of": {"defect": "Cl on S's site", "site": ["S", "4e", 0.2521, 0.1412, 0.4903]}, "method": {"name": "HSE06 supercell at one k-point, with the atoms held where r²SCAN+rVV10 left them after a search in PBEsol, and corrected for its size", "program": "VASP 6.6.1, with our DFT code for the band gap and the permittivities, and pydefect 0.10.1 for the correction", "known_error": "Twenty donors' levels were 0.13 eV from measured ones on average, but the eight deeper than 0.1 eV were 0.3 off and the worst 1.2."}, "notes": ["Charges from +1 to −1 were calculated, in a supercell of 48 atoms whose images lie 10.8 Å apart. There, at one mean-value k-point, away from Γ, VASP relaxed eleven defect structures with PBEsol, and then, with r²SCAN+rVV10, the best at each charge that the defect held. A relaxation stops, often at its first step in the second functional, once it is predicted to gain under 4 meV more in the first or 8 meV in the second, and that gain is counted. One that runs out of steps may have up to 50 meV left. The size correction (after Kumagai and Oba) uses a static permittivity of 4.1 to 6.7 by axis. Of two sites it is on the one that is lowest at a charge of +1, by 0.07 eV in PBEsol. Its other charges were started only there, and on another site its levels may differ.", "Only the nearest neighbours are listed, so longer bonds may be left out.", "The remaining notes are on the crystal's structure and ground state.", "The gap in r²SCAN+rVV10 is typically 20 to 30% too narrow, by our tests."], "caution": "Some of these results are doubtful; see the notes after them.", "structure": {"cell": {"a": 6.192, "b": 7.814, "c": 5.843, "beta": 103.78}, "sites": [["Si", "4e", 0.1223, 0.1352, 0.1171], ["S", "4e", 0.2286, 0.6065, 0.5115], ["S", "4e", 0.2521, 0.1412, 0.4903]], "relaxed_in": "r²SCAN+rVV10", "starting_structure": "a calculated one from the Materials Project"}, "values": {"host_band_gap_eV": 4.08, "stable_charges": [1, -1], "transition_levels": [{"charges": "+1/-1", "above_valence_band_eV": 2.57, "below_conduction_band_eV": 1.51}]}, "ground_state": {"method": "r²SCAN+rVV10", "program": "our DFT code", "energy_above_hull_meV_per_atom": 0, "magnetic_order": "none"}, "notes_on_the_results": {"notes": ["VASP then ran HSE06 on three of the defect's structures and on the perfect cell, with the atoms held. Those are the states that were stable in r²SCAN or might become so, and the hybrid hasn't tested any other charge. The valence-band top is the perfect cell's highest level, moved by r²SCAN's step from its k-point to the true top, and the gap of 4.1 eV is HSE06's by our DFT code.", "As the Fermi level rises through the gap, the defect's charge goes from +1 to −1. (+1/−1) lies 2.57 eV above the valence-band top and 1.51 eV below the conduction-band bottom. It takes more than one electron at once (negative U), and there the charge 0 lies 0.10 eV higher.", "Counting from the valence-band top, the study from r²SCAN+rVV10's energies, in the same gap, has (+1/−1) at 2.55 eV.", "At a charge of +1, it has 2 Si at 2.25 Å, where S had 2 Si at 2.13 Å. At a charge of −1, it has 1 Si at 2.04 Å, where S had 2 Si at 2.13 Å (of which 1 Si is now 3.83 Å away), and one Si atom has moved 1.6 Å away from the defect's site.", "HSE06 often makes so wide a gap too narrow, by a few tenths of an eV or, in the widest, by over 2 eV, so levels may lie further from one edge or both than is given, and one just inside the true gap may be missed."]}, "run_times": {"this_property": ["Our DFT code, r²SCAN single point, 2 runs (12 atoms): 7 s (36 k-points) and 8 s (150 k-points) on 4 vCPUs.", "Our DFT code, r²SCAN single point with band energies, 3 runs (12 atoms): from 8 s (36 k-points, bands at 20 k-points) to 20 s (36 k-points, bands at 109 k-points) on 4 vCPUs (Intel Xeon), summing to 38 s.", "Our DFT code, HSE06 single point with band energies (12 atoms, 20 k-points, bands at 5 k-points): 48 s on 16 vCPUs (AMD EPYC).", "Our DFT code, r²SCAN DFPT Γ-point phonons, permittivity and Born charges with their ground state (12 atoms, 36 k-points, further k-points of its own for the field's response): 50 s on 4 vCPUs (Intel Xeon 6975P-C).", "pydefect, finite-size charge corrections, 12 runs: 1 to 3 s each on 4 vCPUs (AMD EPYC), summing to 24 s.", "Its runs, timed or not, include those on the perfect crystal, and the semilocal search for the defect's structures."]}}